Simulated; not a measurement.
{"formula": "Ca8Au2Sn", "space_group": "C2/m", "property": "Mössbauer parameters", "of": {"nucleus": "119Sn"}, "method": {"name": "r²SCAN", "program": "dft", "known_error": "In our tests its isomer shifts missed 27 measured ones by 0.12 mm/s on average, and its splittings were typically a quarter off, and too large for tin(II)."}, "notes": ["The parameters are for atoms at rest. Velocities are for the γ ray of 23.87 keV. The splitting has the sign of eQVzz, for the excited level's tabulated quadrupole moment Q of −132 mb (Stone, IAEA, INDC(NDS)-0833, 2021).", "The isomer shift is against CaSnO₃ or SnO₂, from the density at the nucleus by a straight line that is fitted to the measured shifts of 27 sites. How well it ranks similar crystals hasn't been tested.", "Spin–orbit coupling is left out, which can move the gradients at and beside Au and Sn. In our tests it moved some heavy elements' by next to nothing, and Bi's in Bi₂Se₃ by over half."], "values": {"sites": {"Sn": {"isomer_shift_mm_per_s": 1.87, "quadrupole_splitting_mm_per_s": -0.79, "Vzz_1e21_V_per_m2": 8.92, "asymmetry": 0.68, "Vzz_axis": "at 90° to its shortest bond (to Ca)"}}}, "structure": {"cell": {"a": 9.345, "b": 13.832, "c": 5.608, "beta": 104.17}, "sites": [["Ca", "4g", 0, 0.2405, 0], ["Ca", "4i", 0.3757, 0, 0.1938], ["Ca", "8j", 0.195, 0.1311, 0.5833], ["Au", "4h", 0, 0.3163, 0.5], ["Sn", "2a", 0, 0, 0]], "relaxed_in": "r²SCAN", "starting_structure": "a calculated one from the Alexandria database"}, "ground_state": {"method": "r²SCAN", "program": "dft", "energy_above_hull_meV_per_atom": 73, "magnetic_order": "none"}, "notes_on_the_results": {"notes": ["By Löwdin's projections, Sn's valence shell holds 1.53 s and 3.70 p electrons, of which the p orbital along the axis of Vzz holds 1.18 electrons, and the two across it 1.26 each on average. These counts move charge from anions to cations, so they compare only between sites with like neighbours, and to about 0.03 electron. In our tests an imbalance of under 0.2 electron followed the gradient poorly. In a few test crystals an s electron was worth about +3.6 mm/s of shift, and a p electron −0.4."]}, "run_times": {"this_property": ["r²SCAN single point with electric field gradients, 2 runs (11 atoms): 11 s (288 k-points) and 21 s (588 k-points) on 16 vCPUs (AMD EPYC).", "r²SCAN single point (11 atoms, 288 k-points): 26 s on 16 vCPUs (AMD EPYC).", "Together these used 15 vCPU-minutes."]}}